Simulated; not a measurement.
{"formula": "Li6SnI8", "space_group": "Fm-3m", "property": "effective masses", "method": {"name": "r²SCAN+rVV10 without spin–orbit coupling or phonons, as the bare bands' conductivity masses, averaged over each edge's carriers at 300 K", "program": "The DFT code and BoltzTraP2 26.3.1", "known_error": "In our tests against HSE06 with spin–orbit coupling, r²SCAN's mean masses were 8% off for the electrons of 12 semiconductors and 13% off for the holes of nine, which were mostly too light."}, "notes": ["The distance to the next band is the least at one k-point, among the states within 0.1 eV of the edge.", "Spin–orbit coupling on its heavy atoms can change the masses markedly.", "The remaining notes are on the crystal's structure and ground state.", "The gap of a halide in r²SCAN+rVV10 is typically 25 to 35% too narrow, by our tests."], "structure": {"cell": {"a": 12.088}, "sites": [["Li", "24d", 0, 0.25, 0.25], ["Sn", "4a", 0, 0, 0], ["I", "8c", 0.25, 0.25, 0.25], ["I", "24e", 0.2587, 0, 0]], "relaxed_in": "r²SCAN+rVV10", "starting_structure": "a calculated one from the Alexandria database"}, "values": {"electron_mass_mₑ": 0.43, "electron_density_of_states_mass_mₑ": 1.1, "effective_density_of_conduction_states_at_300_K_per_cm3": 3e+19, "conduction_bottom_at": "L", "distance_to_the_next_conduction_band_eV": 0.87, "hole_mass_mₑ": 1.2, "hole_density_of_states_mass_mₑ": 4.9, "effective_density_of_valence_states_at_300_K_per_cm3": 2.7e+20, "valence_top_at": "W", "distance_to_the_next_valence_band_eV": 1.1}, "ground_state": {"method": "r²SCAN+rVV10", "program": "dft", "energy_above_hull_meV_per_atom": 11, "magnetic_order": "none"}, "run_times": {"this_property": ["r²SCAN+rVV10 single point with band energies (15 atoms, 3×3×3 k-mesh, bands at 10 k-points): 13 s on 4 vCPUs (Intel Xeon).", "r²SCAN+rVV10 single point with band energies, 5 runs (15 atoms, 3×3×3 k-mesh): from 9 s (bands at 39 k-points) to 54 s (bands at 320 k-points) on 16 vCPUs, summing to 1.9 min.", "BoltzTraP2, band interpolation and Boltzmann transport (15 atoms, 4 bands, 271 irreducible k-points): 6 s on 4 vCPUs (Intel Xeon).", "Together these used 32 vCPU-minutes."]}}